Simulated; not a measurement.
{"formula": "LiPrO2", "space_group": "P2_1/c", "property": "Bader charges", "method": {"name": "r²SCAN, with Bader's analysis of the density", "program": "our DFT code", "known_error": "In our tests on ten compounds of lanthanides with 4f in the core, our DFT code's charge on the lanthanide was 0.03 to 0.08 e higher than VASP's, and no other element's differed by more."}, "notes": ["A Bader charge is not an oxidation state: in a salt it's usually smaller, and in an alloy it also counts how the atoms share the space.", "Our own script averages the atoms' charges, and gives any maximum of the density on a bond between two like atoms of a non-metal or metalloid to those atoms.", "The remaining notes are on the crystal's structure and ground state.", "Pr is calculated as trivalent, with its 4f electrons held in the core, so their moment and levels are left out. Its PAW file is pslibrary's, regenerated with an added f projector that was set by agreement with VASP.", "Pr's filled 4f level can really lie above the anions' bands, and narrow the gap greatly.", "The gap in r²SCAN is usually too narrow, unless a real 4f level lies inside it."], "caution": "The crystal's structure or ground state is in some doubt; see the notes after the results.", "structure": {"cell": {"a": 5.813, "b": 6.146, "c": 5.827, "beta": 102.26}, "sites": [["Li", "4e", 0.1638, 0.1418, 0.1888], ["Pr", "4e", 0.2989, 0.57, 0.1984], ["O", "4e", 0.0733, 0.6305, 0.7961], ["O", "4e", 0.4084, 0.2386, 0.9838]], "relaxed_in": "r²SCAN", "starting_structure": "a calculated one from the Materials Project"}, "values": {"mean_charges_e": {"Li": 0.88, "Pr": 2.13, "O": -1.5}, "mean_basin_volumes_Å3": {"Li": 3.0, "Pr": 17.0, "O": 15.4}}, "ground_state": {"method": "r²SCAN", "program": "our DFT code", "energy_above_hull_meV_per_atom": 0, "magnetic_order_without_4f_moments": "none"}, "notes_on_the_results": {"notes": ["The remaining notes are on the crystal's structure and ground state.", "Learned potentials relaxed some other structures of this formula and put them higher, and DFT didn't calculate them, so one may still be lower."]}, "run_times": {"this_property": ["Our DFT code, r²SCAN single point with Bader charges (16 atoms, 200 k-points): 8 s on 16 vCPUs (AMD EPYC)."]}}